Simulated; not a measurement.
{"formula": "BaSrAl4O8", "space_group": "Imm2", "property": "refractive index and optical absorption", "method": {"name": "r²SCAN by independent particles, moved to HSE06's gap, without excitons, local fields, phonons or spin–orbit coupling", "program": "dft", "known_error": "In our tests on 54 crystals with direct gaps over 1.2 eV, it missed the refractive index measured below the gap by 3% on average, while Abbe numbers were about a quarter too high, and absorption near the edge was often only half the measured."}, "notes": ["The onsets share the error of HSE06's gap. In our tests on 19 crystals other than halides to which it gave over 6 eV, HSE06 missed the measured gap, mostly an edge of absorption, by 0.65 eV on average, and was usually too narrow.", "The remaining notes are on the crystal's structure and ground state.", "The gap in r²SCAN is typically 20 to 30% too narrow, by our tests."], "structure": {"cell": {"a": 8.35, "b": 9.113, "c": 5.086}, "sites": [["Ba", "2a", 0, 0, 0], ["Sr", "2b", 0, 0.5, 0.45], ["Al", "8e", 0.203, 0.3329, 0.9679], ["O", "4c", 0.2134, 0, 0.5761], ["O", "4d", 0, 0.3289, 0.052], ["O", "8e", 0.217, 0.3227, 0.623]], "relaxed_in": "r²SCAN", "starting_structure": "a calculated one, made by putting other elements into a structure from the Materials Project or the Crystallography Open Database and relaxing it with the learned potential PET-OMat"}, "values": {"refractive_index_at_long_wavelengths": 1.66, "electronic_permittivity": 2.77, "refractive_index_at_589_nm": 1.68, "refractive_index_at_589_nm_by_polarisation": {"along a": 1.68, "along b": 1.69, "along c": 1.67}, "birefringence_at_long_wavelengths": 0.011, "birefringence_at_589_nm": 0.011, "abbe_number": 60, "onset_of_direct_absorption_at_1_per_μm_eV": 6.8, "onset_above_band_gap_eV": 0.68, "onset_of_direct_absorption_at_10_per_μm_eV": 7.34, "direct_absorption_at_589_nm_per_μm": 0, "efficiency_of_an_ideal_solar_cell_0.5_μm_thick_by_direct_absorption_percent": 0.0}, "ground_state": {"method": "r²SCAN", "program": "dft", "energy_above_hull_meV_per_atom": 0, "magnetic_order": "none"}, "notes_on_the_results": {"notes": ["Every transition is moved up by 1.01 eV, which makes the least direct gap 6.43 eV, as in HSE06. The band gap in HSE06 is 6.13 eV, and without phonons nothing is absorbed between the two.", "The transition across r²SCAN's least direct gap, at Γ, is weak: its Kane energy 2|p|²/m is 0.51 eV, as a mean over polarisations (0.00 along a, 1.5 along b and 0.00 along c). The first transition at that point whose mean Kane energy is 1 eV or more lies 0.38 eV higher.", "Direct absorption that is under 1 per μm, but can still matter in a thick piece, begins at the least direct gap of 6.43 eV.", "Some polarisation reaches 1 per μm at 6.55 eV, and at 6.83 eV all of them do, a spread of 0.28 eV. By axis, it is first reached at 6.83 eV along a, 6.55 eV along b and 6.81 eV along c.", "Up to 13 eV, the mean ε₂, smoothed, has peaks of 3.7 at 9.4 eV and 2.9 at 11.3 eV."]}, "run_times": {"this_property": ["HSE06 single point (14 atoms, 32 k-points): 13 s on 16 vCPUs (AMD EPYC).", "r²SCAN single point with independent-particle optics, 2 runs (14 atoms, 96 k-points): 14 s (1 k-point for the optics, 37 empty bands) and 2.6 min (53 empty bands) on 4 vCPUs (AMD EPYC).", "Together these used 15 vCPU-minutes."]}}